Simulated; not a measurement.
{"formula": "La6RuZn5", "space_group": "Immm", "property": "optical response and colour of a metal", "method": {"name": "r²SCAN", "program": "dft", "known_error": "In our tests on 21 metals, its reflectance near 633 nm missed the measured one by 4 percentage points in the median, but by 19 to 28 in copper, TiN and AuAl₂, and in an earlier test by 38 in VN."}, "notes": ["The spectrum is that of independent particles, without local fields or spin–orbit coupling. The free electrons' damping isn't calculated, but taken as 0.1 eV. The transitions between bands are smeared by 0.1 eV, and their lifetimes, which would smooth peaks and dips, are left out.", "A reflectance is a flat surface's at normal incidence, and the colour is that of its mirror reflection in daylight. They and ε are means over polarisations. The film is free-standing and has that mean ε, and the sunlight is AM1.5G. The sphere is far smaller than the wavelength, and a value for a range is a mean over photon energy.", "r²SCAN misplaces the f levels of La, so the transitions from or to them are unreliable.", "The lowest plasmon is taken as the first energy at which ε₁ rises through zero with an ε₂ under 2, or under 5 if that zero is sharp. The strongest peak of energy loss can lie far higher. Over 8 eV ε₁ often grazes zero, so the plasmon can be many eV wide, and another zero could have counted. Its energy hasn't been tested against measurement."], "values": {"unscreened_plasma_energy_of_free_electrons_eV": 3.06, "least_unscreened_plasma_energy_over_polarisations_eV": 2.86, "polarisation_of_plasmon_and_onset": "along a", "lowest_plasmon_eV": 11.82, "interband_onset_eV": null, "reflectance_percent": {"450 nm": 58, "550 nm": 61, "633 nm": 58, "650 nm": 58}, "permittivity_at_633_nm": {"ε1": -2.5, "ε2": 24}, "interband_ε2": {"0.5 eV": 89, "0.75 eV": 45, "1 eV": 34, "1.25 eV": 28, "1.5 eV": 23, "2 eV": 23, "3 eV": 11, "5 eV": 7.0}, "plasmonic_quality_−ε1/ε2_at_633_nm": 0.11, "colour_CIELAB": {"L*": 82, "a*": -3, "b*": 2, "C*": 3}, "sunlight_absorbed_by_an_opaque_piece_percent": 38, "daylight_through_a_10_nm_film_percent": 20, "width_of_hyperbolic_range_eV": 0.0, "absorption_of_a_small_sphere_in_water_um2_per_um3": {"400 to 700 nm": 17, "700 to 1350 nm": 5.4}, "mean_interband_ε2_from_800_to_2500_nm": 39}, "structure": {"cell": {"a": 5.265, "b": 7.452, "c": 15.712}, "sites": [["La", "4g", 0, 0.2366, 0], ["La", "8l", 0, 0.2614, 0.3431], ["Ru", "2b", 0, 0.5, 0.5], ["Zn", "2c", 0.5, 0.5, 0], ["Zn", "4i", 0, 0, 0.1823], ["Zn", "4j", 0.5, 0, 0.3288]], "relaxed_in": "r²SCAN", "starting_structure": "a calculated one from the Alexandria database"}, "ground_state": {"method": "r²SCAN", "program": "dft", "energy_above_hull_meV_per_atom": 30, "magnetic_order": "none"}, "notes_on_the_results": {"notes": ["The free electrons' plasma energy is 3.06 eV (3.4 along a, 2.9 along b and 2.9 along c). The plasmon is given for light polarised along a, where the crystal conducts best. With the transitions between bands, the lowest plasmon lies at 11.82 eV, where that polarisation's ε₁ rises through zero and ε₂, with the free electrons' part, is 0.51.", "For light polarised along a, the ε₂ of the transitions between bands is already over 1 at 0.3 eV, the lowest energy that is looked at, so no onset is given. A clear window, in which it stays under 1 just above the plasmon, is looked for only where the plasmon lies under 5 eV.", "The absorption of a small sphere of it in water has no strong, clear peak between 0.5 and 5 eV, but rises to 76 μm² per μm³ by 5 eV. The sphere's plasmon needs ε₁ near −3.5 and a small ε₂."]}, "run_times": {"this_property": ["r²SCAN single point with independent-particle optics (12 atoms, 192 k-points, 96-point k-mesh for the optics, 234 bands, k·p interpolation between the k-points): 3.9 min on 4 vCPUs (AMD EPYC)."]}}